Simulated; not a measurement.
{"formula": "Ni2SiO4", "space_group": "Fd-3m", "property": "a first look at the mean thermal expansion and, from orthorhombic up, each axis's", "method": {"name": "quasi-harmonic phonons in a learned potential, starting from the crystal as relaxed in r²SCAN+U (U = 2.4 eV on Ni)", "program": "the learned potential PET-OMat", "settings": {"potential": "PET-OMat"}, "run_in": "PET-OMat", "by_quantity": ["bulk modulus: PET-OMat, Reuss's bound at 300 K, on a structure that the potential relaxed and DFT didn't", "Grüneisen parameter, linear thermal expansion: PET-OMat, quasi-harmonic to first order, on a structure that the potential relaxed and DFT didn't, at 300 K", "heat capacity: PET-OMat, quasi-harmonic to first order, at constant pressure, on a structure that the potential relaxed and DFT didn't, at 300 K", "mean linear thermal expansion: PET-OMat, quasi-harmonic to first order, on a structure that the potential relaxed and DFT didn't"], "in_general": "The potential, not DFT, relaxes the crystal, whose phonons are calculated with it pulled and pushed. Grüneisen's relation gives the expansion, at the volume of 0 K. A potential's phonons can change erratically with strain. Which axis expands most is often wrong. The potential gives the forces and stresses. Our own scripts relax the crystal and take its compliance and force constants by finite differences, phonopy interpolates those, and the scripts sum over the modes.", "caveats": ["This first-order formula was chosen here over the full quasi-harmonic one because it matched measured expansions better, and this crystal may have been among those compared."]}, "structure": {"origin_choice": 2, "cell": {"a": 8.057}, "sites": [["Ni", "16c", 0, 0, 0], ["Si", "8b", 0.375, 0.375, 0.375], ["O", "32e", 0.2563, 0.2563, 0.2563]], "relaxed_in": "r²SCAN+U (U = 2.4 eV on Ni)", "starting_structure": "a measured one from the Crystallography Open Database"}, "values": {"mean_linear_thermal_expansion_at_300_K_by_a_learned_potential_in_10⁻⁶/K": 6.4, "mean_linear_thermal_expansion_from_300_to_1000_K_by_a_learned_potential_in_10⁻⁶/K": 8.0, "mean_Grüneisen_parameter_at_300_K_by_a_learned_potential": 1.2, "thermal_pressure_coefficient_at_300_K_by_a_learned_potential_in_MPa/K": 3.69, "Reuss_bulk_modulus_at_300_K_by_a_learned_potential_in_GPa": "190.4 (and 199.3 at 0 K without vibrations)", "heat_capacity_at_constant_pressure_at_300_K_by_a_learned_potential_in_J/(K·mol_of_atoms)": 17.9, "thermal_expansion_along_a_at_300_K_by_a_learned_potential_in_10⁻⁶/K": 6.4, "thermal_expansion_along_b_at_300_K_by_a_learned_potential_in_10⁻⁶/K": 6.4, "thermal_expansion_along_c_at_300_K_by_a_learned_potential_in_10⁻⁶/K": 6.4}, "notes_on_the_results": {"notes": ["Thermal expansion, quasi-harmonic to first order, in the learned potential PET-OMat, which learned PBE. The potential itself relaxed the crystal, to 9.56 Å³ per atom, and every value here is for that structure, which DFT didn't relax. The phonons are on a dense mesh, with the crystal pulled and pushed a little. It leaves out electrons, spins, defects, melting and other changes of phase, and any anharmonicity beyond the modes' shift with strain. PET-OMat learned the oxides and fluorides of Ni with a Hubbard U. PET-OMat takes no spins as input, and learned mostly from parallel ones.", "At 300 K the mean linear coefficient is 6.4 × 10⁻⁶/K. The mean coefficient is 1.9 at 100 K, 4.8 at 200 K, 7.3 at 400 K, 7.8 at 500 K, 8.3 at 700 K, 8.7 at 1000 K and 8.8 at 1300 K, and averages 8.0 from 300 to 1000 K. The modes and the stiffness are kept as at 0 K, so a real crystal's coefficient usually rises further when hot.", "At 300 K the coefficient is the mean Grüneisen parameter, 1.20, times the heat capacity, 3.07 J/(K cm³), over three times the bulk modulus, 192.7 GPa by Reuss's bound, all at the volume that zero-point motion gives at 0 K. The first two multiply to the thermal pressure coefficient, by which the pressure rises at fixed volume: 3.69 MPa/K.", "The lowest third of the modes, at 201 cm⁻¹ on average and with 71% of their kinetic energy on Ni, have a Grüneisen parameter of 1.10, and add 2.5 × 10⁻⁶/K to the mean coefficient. For the middle third (378 cm⁻¹, 75% on O) those are 1.39 and 2.6, and for the highest (675 cm⁻¹, 76% on O) 1.09 and 1.2.", "Zero-point motion changes the static crystal's volume by +0.82%, and warming to 300 K by a further +0.29%. That takes the bulk modulus from the static crystal's 199.3 GPa to 190.4. The heat capacity at 300 K is 17.8 J/(K·mol of atoms) at constant volume, and 17.9 at constant pressure."]}, "run_times": {"this_calculation": ["The learned potential PET-OMat, relaxation (14 atoms): 9 s on 4 vCPUs (AMD EPYC).", "The learned potential PET-OMat, relaxation, and quasi-harmonic phonons in supercells (14-atom unit cell): 57 s on 4 vCPUs (AMD EPYC).", "Together these used 4.4 vCPU-minutes."]}}